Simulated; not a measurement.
{"formula": "MgHg2Se3", "space_group": "Imm2", "property": "point defect", "of": {"defect": "Se on Hg's site"}, "method": {"name": "HSE06 supercell at one k-point, with the atoms held where r²SCAN+rVV10 left them after a search in PBEsol, and corrected for its size", "program": "VASP 6.6.1, with our DFT code for the band gap and the permittivities, and pydefect 0.10.1 for the correction"}, "notes": ["Only the nearest neighbours are listed, so longer bonds may be left out."], "caution": "Some of these results are doubtful; see the notes after them.", "structure": {"cell": {"a": 4.314, "b": 12.865, "c": 6.041}, "sites": [["Mg", "2a", 0, 0, 0], ["Hg", "4d", 0, 0.3343, 0.0058], ["Se", "2b", 0, 0.5, 0.2712], ["Se", "4d", 0, 0.1619, 0.2479]], "relaxed_in": "r²SCAN+rVV10", "starting_structure": "a calculated one from the Alexandria database"}, "values": {"host_band_gap_eV": 0.97, "stable_charges": [2, 1, 0], "further_charges_may_be_stable": true, "transition_levels": [{"charges": "+2/+1", "above_valence_band_eV": 0.23, "below_conduction_band_eV": 0.74}, {"charges": "+1/0", "above_valence_band_eV": 0.4, "below_conduction_band_eV": 0.57}]}, "ground_state": {"method": "r²SCAN+rVV10", "program": "our DFT code", "energy_above_hull_meV_per_atom": 36, "magnetic_order": "none"}, "notes_on_the_results": {"notes": ["Charges from +4 to 0 were calculated, in a supercell of 48 atoms whose images lie 10.5 Å apart. There, at one mean-value k-point, away from Γ, VASP relaxed 19 defect structures with PBEsol, and then, with r²SCAN+rVV10, the best at each charge that the defect held. A relaxation stops, often at its first step in the second functional, once it is predicted to gain under 4 meV more in the first or 8 meV in the second, and that gain is counted. One that runs out of steps may have up to 50 meV left. The size correction (after Kumagai and Oba) uses a static permittivity of 14.3 to 16.9 by axis, from our DFT code's perturbation theory with r²SCAN. That functional gives this crystal a direct gap of only 0.53 eV, so the permittivity is a rough one, from a coarse k-mesh that avoids the points of high symmetry.", "VASP then ran HSE06 on four of the defect's structures and on the perfect cell, with the atoms held. Those are the states that were stable in r²SCAN or might become so, and the hybrid hasn't tested any other charge. The valence-band top is the perfect cell's highest level, moved by r²SCAN's step from its k-point to the true top, and the gap of 1.0 eV is HSE06's by our DFT code. These values leave out spin–orbit coupling, which narrows the ground state's gap by 0.08 eV.", "As the Fermi level rises through the gap, the defect's charge goes from +2 to +1, then 0. (+2/+1) lies 0.23 eV above the valence-band top and 0.74 eV below the conduction-band bottom. (+1/0) lies 0.40 eV above the valence-band top and 0.57 eV below the conduction-band bottom. No negative state was found to be stable in the gap.", "Counting from the valence-band top, the study from r²SCAN+rVV10's energies, in the same gap, has (+2/+1) at 0.22 eV; (+1/0) at 0.35 eV.", "At a charge of +2, it has 4 Se at 2.56 to 2.67 Å, where Hg had 4 Se at 2.66 Å. At a charge of +1, with one unpaired electron and 74% of the atoms' spin on two Se, it has 3 Se at 2.48 to 2.74 Å, where Hg had 4 Se at 2.66 Å (of which 1 Se is now 3.04 Å away), and lies 0.5 Å off the site. At a charge of 0, it has 3 Se at 2.53 to 2.71 Å, where Hg had 4 Se at 2.66 Å (of which 1 Se is now 3.37 Å away), and lies 1.0 Å off the site.", "No run was made at a negative charge, since the search stops where PBEsol shows no level of the defect's own for more electrons, so such a state isn't ruled out. That near the valence-band top, and at so high a charge, (+2/+1) may not lie in the gap at all, given the error of the correction for the cell's size.", "The charge +1 is stable by only 0.09 eV, which is within this method's error, so it may not be stable at all.", "The remaining notes are on the crystal's structure and ground state.", "In r²SCAN+rVV10, a gap as narrow as this crystal's is often half the real one, or less."], "on_the_method": {"known_error": "This sort of defect wasn't checked systematically, but donors' levels deeper than 0.1 eV were 0.3 eV from measured ones on average, and anion vacancies' 0.5 eV."}}, "run_times": {"this_property": ["Our DFT code, r²SCAN single point, 2 runs (6 atoms): 7 s (72 k-points) and 12 s (240 k-points) on 4 vCPUs (Intel Xeon 6975P-C).", "Our DFT code, r²SCAN single point with band energies, 2 runs (6 atoms, 135 k-points): 13 s (bands at 4 k-points) and 34 s (bands at 136 k-points) on 4 vCPUs.", "Our DFT code, HSE06 single point (6 atoms, 135 k-points): 59 s on 16 vCPUs (AMD EPYC).", "Our DFT code, r²SCAN single point with band energies (6 atoms, 135 k-points, bands at 4 k-points): 7 s on 4 vCPUs (AMD EPYC).", "Our DFT code, r²SCAN DFPT permittivity and Born charges with their ground state (6 atoms, 48 k-points): 3.3 min on 4 vCPUs (Intel Xeon 6975P-C).", "Our DFT code, r²SCAN DFPT Γ-point phonons with their ground state (6 atoms, 48 k-points): 7.2 min on 4 vCPUs (AMD EPYC).", "pydefect, finite-size charge corrections, 25 runs: 2 to 4 s each on 4 vCPUs, summing to 61 s.", "Its runs, timed or not, include those on the perfect crystal, and the semilocal search for the defect's structures."]}}